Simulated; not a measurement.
{"formula": "Cu2CdSiTe2S2", "space_group": "Fmm2", "property": "Bader charges", "method": {"name": "r²SCAN, with Bader's analysis of the density", "program": "our DFT code", "known_error": "In our tests on over 100 crystals, our DFT code's and VASP's mean charges of an element differed by 0.01 e in the median, and by about 0.3 e at most, in perchlorates, where our DFT code's match a calculation with all the electrons."}, "notes": ["A Bader charge is not an oxidation state: in a salt it's usually smaller, and in an alloy it also counts how the atoms share the space.", "Our own script averages the atoms' charges, and gives any maximum of the density on a bond between two like atoms of a non-metal or metalloid to those atoms.", "The values leave out spin–orbit coupling.", "The remaining notes are on the crystal's structure and ground state.", "r²SCAN puts Cu's and Ag's filled d levels too high, so such a compound's gap is typically 0.6 to 1.1 eV too narrow, and can close."], "values": {"mean_charges_e": {"Cu": 0.39, "Cd": 0.76, "Si": 1.75, "Te": -0.5, "S": -1.14}, "mean_basin_volumes_Å3": {"Cu": 15.4, "Cd": 21.5, "Si": 11.0, "Te": 35.2, "S": 26.3}}, "structure": {"cell": {"a": 8.194, "b": 8.265, "c": 11.006}, "sites": [["Cu", "8b", 0.25, 0.25, 0], ["Cd", "4a", 0, 0, 0.2079], ["Si", "4a", 0, 0, 0.7114], ["Te", "8c", 0, 0.231, 0.859], ["S", "8d", 0.2143, 0, 0.5947]], "relaxed_in": "r²SCAN", "starting_structure": "a calculated one from the Open Quantum Materials Database"}, "ground_state": {"method": "r²SCAN", "program": "our DFT code", "energy_above_hull_meV_per_atom": 77, "magnetic_order": "none"}, "run_times": {"this_property": ["Our DFT code, r²SCAN single point with Bader charges (8 atoms, 200 k-points): 25 s on 4 vCPUs (AMD EPYC)."]}}